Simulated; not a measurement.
{"formula": "FeNiPt6", "space_group": "P4/mmm", "property": "plasma frequency and Fermi velocity", "method": {"name": "r²SCAN", "program": "The DFT code and BoltzTraP2 26.3.1", "known_error": "In our tests on 28 metals, its plasma frequencies missed the measured ones by 13% in the median and were mostly too high, most of all in the magnets Fe and FeSn, at 1.7 and 2.6 times the measured."}, "notes": ["BoltzTraP2 interpolated the bands from 2754 irreducible k-points. The sums over the Fermi surface are at 300 K, without spin–orbit coupling. The plasma frequency is Drude's, unscreened. All electrons are taken to have one mean free path λ, which isn't calculated. Correlations that make electrons heavier are left out.", "These are the figures of the magnetic order that is given, and can change much with that order.", "The remaining notes are on the crystal's structure and ground state.", "r²SCAN puts the magnetic metals Cr, Fe and Co too low in energy beside many of their compounds, so one that has been made can seem unstable, most of all where that element is among its competing phases.", "r²SCAN can give a metal moments that are too large, or that the real one lacks, and can choose the wrong order."], "structure": {"cell": {"a": 3.873, "c": 7.717}, "sites": [["Fe", "1a", 0, 0, 0], ["Ni", "1b", 0, 0, 0.5], ["Pt", "1c", 0.5, 0.5, 0], ["Pt", "1d", 0.5, 0.5, 0.5], ["Pt", "4i", 0, 0.5, 0.2491]], "relaxed_in": "r²SCAN", "starting_structure": "a calculated one from the Materials Project"}, "values": {"plasma_frequency_eV": 5.68, "rms_fermi_velocity_1e5_m_per_s": 4.42, "resistivity_times_mean_free_path_1e-16_ohm_m2": 8.18, "lowest_plasma_frequency_eV": 5.67, "highest_plasma_frequency_eV": 5.68, "resistivity_times_mean_free_path_along_best_axis_1e-16_ohm_m2": 8.14, "resistivity_times_mean_free_path_along_worst_axis_1e-16_ohm_m2": 8.27, "spin_polarisation_of_current_percent": 36}, "ground_state": {"method": "r²SCAN", "program": "dft", "energy_above_hull_meV_per_atom": 17, "magnetic_order": "ferromagnetic"}, "notes_on_the_results": {"notes": ["The plasma frequency is 5.68 eV in the ab plane and 5.67 along c, with a root mean square of 5.68.", "The resistivity times λ is 8.14 × 10⁻¹⁶ Ω m² in the ab plane and 8.27 along c, with a harmonic mean of 8.18.", "The mean plasma frequency is 4.67 eV for the majority spin and 3.22 eV for the minority spin, which add in squares. In these sums the two spins have 0.39 and 0.52 states per eV and atom, with root-mean-square velocities of 5.56 and 3.32 × 10⁵ m/s. With one relaxation time, the current's spin polarisation is 36%, in favour of the majority spin."]}, "run_times": {"this_property": ["r²SCAN single point with band energies, 16 runs (8 atoms, 810 k-points, spin-polarised): from 17 s (bands at 72 k-points) to 34 s (bands at 364 k-points) on 16 vCPUs (AMD EPYC), summing to 7.1 min.", "BoltzTraP2, band interpolation and Boltzmann transport, 5 runs (8 atoms, 16 bands): from 16 s (72 irreducible k-points) to 81 s (2,754 irreducible k-points) on 4 vCPUs (AMD EPYC), summing to 2.7 min.", "Together these used 2.1 vCPU-hours."]}}